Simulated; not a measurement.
{"formula": "ThOsH6", "space_group": "R-3m", "property": "Mössbauer parameters", "of": {"nucleus": "189Os"}, "method": {"name": "r²SCAN", "program": "dft", "known_error": "These runs use's own PAW data, which differ from the ground state's."}, "notes": ["The parameters are for atoms at rest. Velocities are for the γ ray of 36.2 keV. The coupling is eQVzz, for the ground level's tabulated quadrupole moment Q of +860 mb (Stone, IAEA, INDC(NDS)-0833, 2021).", "The isomer shift is against a source of ¹⁸⁹Ir, from the density at the nucleus by a straight line that is fitted to the measured shifts of 5 sites. So few sites, none of them in an alloy, make the known error itself unsure, and three of them are complex ions, which we calculated in salts of our own choice. We haven't compared this nucleus's calculated couplings with measured ones.", "Spin–orbit coupling is left out, which can move the gradients at and beside Th and Os. In our tests it moved some heavy elements' by next to nothing, and Bi's in Bi₂Se₃ by over half.", "The remaining notes are on the crystal's structure and ground state.", "The gap in r²SCAN is typically 20 to 30% too narrow, by our tests."], "values": {"sites": {"Os": {"isomer_shift_mm_per_s": -0.36, "quadrupole_coupling_mm_per_s": -1.78, "Vzz_1e21_V_per_m2": -2.5, "asymmetry": 0, "Vzz_axis": "along c"}}}, "structure": {"cell": {"a": 4.546, "c": 11.63}, "sites": [["Th", "3a", 0, 0, 0], ["Os", "3b", 0, 0, 0.5], ["H", "18h", 0.1533, 0.8467, 0.2447]], "relaxed_in": "r²SCAN", "starting_structure": "a calculated one from the Alexandria database"}, "ground_state": {"method": "r²SCAN", "program": "dft", "energy_above_hull_meV_per_atom": 0, "magnetic_order": "none"}, "notes_on_the_results": {"notes": ["By Löwdin's projections in the DFT code, Os's d orbitals hold 7.18 electrons, and dxy + dx²−y² − (dxz + dyz)/2 − dz² is −0.06, with z along the axis of Vzz. These counts move charge from anions to cations, so they compare only between sites with like neighbours, and to about 0.03 electron. A positive imbalance makes Vzz more positive, but uneven p orbitals, which aren't counted, often outweigh it."]}, "run_times": {"this_property": ["r²SCAN single point with electric field gradients (8 atoms, 8×8×8 k-mesh): 34 s on 4 vCPUs (Intel Xeon).", "r²SCAN single point (8 atoms, 8×8×8 k-mesh): 6 s on 4 vCPUs (Intel Xeon).", "Together these used 2.7 vCPU-minutes."]}}